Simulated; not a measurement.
{"formula": "Sr2Pd3", "space_group": "Immm", "property": "plasma frequency and Fermi velocity", "method": {"name": "r²SCAN", "program": "The DFT code and BoltzTraP2 26.3.1", "known_error": "In our tests on 28 metals, its plasma frequencies missed the measured ones by 13% in the median and were mostly too high, most of all in the magnets Fe and FeSn, at 1.7 and 2.6 times the measured."}, "notes": ["BoltzTraP2 interpolated the bands from 2158 irreducible k-points. The sums over the Fermi surface are at 300 K, without spin–orbit coupling. The plasma frequency is Drude's, unscreened. All electrons are taken to have one mean free path λ, which isn't calculated. Correlations that make electrons heavier are left out."], "values": {"plasma_frequency_eV": 3.03, "rms_fermi_velocity_1e5_m_per_s": 5.02, "resistivity_times_mean_free_path_1e-16_ohm_m2": 29.5, "lowest_plasma_frequency_eV": 2.59, "highest_plasma_frequency_eV": 3.24, "resistivity_times_mean_free_path_along_best_axis_1e-16_ohm_m2": 24.5, "resistivity_times_mean_free_path_along_worst_axis_1e-16_ohm_m2": 43.6}, "structure": {"cell": {"a": 4.628, "b": 5.606, "c": 8.996}, "sites": [["Sr", "4i", 0, 0, 0.302], ["Pd", "2b", 0, 0.5, 0.5], ["Pd", "4g", 0, 0.2558, 0]], "relaxed_in": "r²SCAN", "starting_structure": "a calculated one from the Alexandria database"}, "ground_state": {"method": "r²SCAN", "program": "dft", "energy_above_hull_meV_per_atom": 20, "magnetic_order": "none"}, "notes_on_the_results": {"notes": ["The plasma frequency is 3.24 eV along b, 3.21 along a and 2.59 along c, with a root mean square of 3.03. On their own k-mesh, these sums have 0.33 states per eV and atom at the Fermi level.", "The resistivity times λ is 24.5 × 10⁻¹⁶ Ω m² along a, 26.4 along b and 43.6 along c, with a harmonic mean of 29.5.", "The remaining notes are on the crystal's structure and ground state.", "The crystal lies 20 meV per atom above another structure of this formula, one from OQMD in space group Cmce."]}, "run_times": {"this_property": ["r²SCAN single point with band energies, 5 runs (5 atoms, 432 k-points): from 15 s (bands at 110 k-points) to 33 s (bands at 320 k-points) on 4 vCPUs, summing to 1.9 min.", "r²SCAN single point with band energies, 3 runs (5 atoms, 432 k-points): from 6 s (bands at 724 k-points) to 12 s (bands at 1,079 k-points) on 16 vCPUs, summing to 28 s.", "BoltzTraP2, band interpolation and Boltzmann transport, 4 runs (5 atoms, 3 bands): from 5 s (298 irreducible k-points) to 25 s (2,158 irreducible k-points) on 4 vCPUs (AMD EPYC), summing to 43 s.", "Together these used 18 vCPU-minutes."]}}